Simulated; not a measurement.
{"formula": "TaFeCoGa", "space_group": "F-43m", "property": "plasma frequency and Fermi velocity", "method": {"name": "r²SCAN", "program": "The DFT code and BoltzTraP2 26.3.1", "known_error": "In our tests on 28 metals, its plasma frequencies missed the measured ones by 13% in the median and were mostly too high, most of all in the magnets Fe and FeSn, at 1.7 and 2.6 times the measured."}, "notes": ["BoltzTraP2 interpolated the bands from 189 irreducible k-points. The sums over the Fermi surface are at 300 K, without spin–orbit coupling, averaged over magnetic domains. The plasma frequency is Drude's, unscreened. All electrons are taken to have one mean free path λ, which isn't calculated. Correlations that make electrons heavier are left out.", "These are the figures of the magnetic order that is given, and can change much with that order.", "The remaining notes are on the crystal's structure and ground state.", "r²SCAN puts the magnetic metals Cr, Fe and Co too low in energy beside many of their compounds, so one that has been made can seem unstable, most of all where that element is among its competing phases.", "r²SCAN can give a metal moments that are too large, or that the real one lacks, and can choose the wrong order."], "caution": "The crystal's structure or ground state is in some doubt; see the notes after the results.", "structure": {"cell": {"a": 5.929}, "sites": [["Ta", "4a", 0, 0, 0], ["Fe", "4c", 0.25, 0.25, 0.25], ["Co", "4d", 0.75, 0.75, 0.75], ["Ga", "4b", 0.5, 0.5, 0.5]], "relaxed_in": "r²SCAN", "starting_structure": "a calculated one from the Open Quantum Materials Database"}, "values": {"plasma_frequency_eV": 3.66, "rms_fermi_velocity_1e5_m_per_s": 4.88, "resistivity_times_mean_free_path_1e-16_ohm_m2": 18.7}, "ground_state": {"method": "r²SCAN", "program": "dft", "energy_above_hull_meV_per_atom": 30, "magnetic_order": "antiferromagnetic"}, "notes_on_the_results": {"notes": ["On their own k-mesh, these sums have 0.28 states per eV and atom at the Fermi level.", "The remaining notes are on the crystal's structure and ground state.", "In its magnetic order, a distortion strains the crystal by up to 2.6%, which is averaged out in the structure that is given."]}, "run_times": {"this_property": ["r²SCAN single point with band energies, 3 runs (8 atoms, 768 k-points, spin-polarised): from 17 s (bands at 84 k-points) to 42 s (bands at 320 k-points) on 16 vCPUs (AMD EPYC), summing to 80 s.", "BoltzTraP2, band interpolation and Boltzmann transport, 2 runs (8 atoms, 8 bands): 4 s (84 irreducible k-points) and 5 s (189 irreducible k-points) on 4 vCPUs (AMD EPYC).", "Together these used 22 vCPU-minutes."]}}